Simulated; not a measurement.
{"formula": "ZrTiIr2Bi2", "space_group": "Pm", "property": "effective masses", "method": {"name": "r²SCAN without spin–orbit coupling or phonons, as the bare bands' conductivity masses, averaged over each edge's carriers at 300 K", "program": "The DFT code and BoltzTraP2 26.3.1", "known_error": "In our tests against HSE06 with spin–orbit coupling, r²SCAN's mean masses were 8% off for the electrons of 12 semiconductors and 13% off for the holes of nine, which were mostly too light."}, "notes": ["A carrier's mass is the harmonic mean over directions.", "The distance to the next band is the least at one k-point, among the states within 0.1 eV of the edge.", "A density-of-states mass gives the effective density of states at 300 K, and can lie under the conductivity mass where a band isn't parabolic.", "Spin–orbit coupling on its heavy atoms can change the masses markedly."], "caution": "The crystal's structure or ground state is in some doubt; see the notes after the results.", "values": {"electron_mass_mₑ": 0.17, "electron_density_of_states_mass_mₑ": 0.15, "effective_density_of_conduction_states_at_300_K_per_cm3": 1.5e+18, "conduction_bottom_at": "Γ", "distance_to_the_next_conduction_band_eV": 0.42, "hole_mass_mₑ": 0.73, "hole_masses_by_direction_mₑ": {"at 2° from a": 0.68, "at 2° from the normal to the ab plane": 0.75, "along b": 0.78}, "hole_density_of_states_mass_mₑ": 2.1, "effective_density_of_valence_states_at_300_K_per_cm3": 7.5e+19, "valence_top_at": "Γ", "distance_to_the_next_valence_band_eV": 0.0}, "structure": {"cell": {"a": 8.989, "b": 4.499, "c": 13.483, "beta": 109.46}, "sites": [["Zr", "1a", 0, 0, 0], ["Zr", "1a", 0.2502, 0, 0.501], ["Zr", "1a", 0.5015, 0, 0], ["Zr", "1b", 0.3767, 0.5, 0.2512], ["Ti", "1a", 0.7536, 0, 0.5036], ["Ti", "1b", 0.1247, 0.5, 0.75], ["Ti", "1b", 0.6269, 0.5, 0.75], ["Ti", "1b", 0.8771, 0.5, 0.2538], ["Ir", "1a", 0.0608, 0, 0.6283], ["Ir", "1a", 0.3147, 0, 0.1255], ["Ir", "1a", 0.5683, 0, 0.6267], ["Ir", "1a", 0.8142, 0, 0.1296], ["Ir", "1b", 0.1828, 0.5, 0.3753], ["Ir", "1b", 0.4378, 0.5, 0.8705], ["Ir", "1b", 0.6947, 0.5, 0.3798], ["Ir", "1b", 0.9348, 0.5, 0.8715], ["Bi", "1a", 0.1233, 0, 0.2509], ["Bi", "1a", 0.3757, 0, 0.7486], ["Bi", "1a", 0.6315, 0, 0.2556], ["Bi", "1a", 0.8749, 0, 0.7498], ["Bi", "1b", 0.2494, 0.5, 0.9965], ["Bi", "1b", 0.5049, 0.5, 0.5027], ["Bi", "1b", 0.751, 0.5, 0.0014], ["Bi", "1b", 0.9999, 0.5, 0.5044]], "relaxed_in": "r²SCAN", "starting_structure": "a calculated one from the Open Quantum Materials Database"}, "ground_state": {"method": "r²SCAN", "program": "dft", "energy_above_hull_meV_per_atom": 48, "magnetic_order": "none"}, "notes_on_the_results": {"notes": ["Two bands meet at the valence top, to within 5 meV.", "The remaining notes are on the crystal's structure and ground state.", "The ground state's band edges weren't searched for again with spin–orbit coupling, so its gap with that may be too wide.", "Spin–orbit coupling narrows the gap in r²SCAN little, if at all. In our tests on such compounds of Pb, Bi or Po, that gap was typically 20 to 30% narrower than HSE06's, which may itself be too wide."]}, "run_times": {"this_property": ["r²SCAN single point with band energies, 6 runs (24 atoms, 48 k-points): from 50 s (bands at 39 k-points) to 8.2 min (bands at 320 k-points) on 16 vCPUs, summing to 20 min.", "BoltzTraP2, band interpolation and Boltzmann transport (24 atoms, 10 bands, 754 irreducible k-points): 22 s on 4 vCPUs (AMD EPYC).", "Together these used 5.3 vCPU-hours."]}}